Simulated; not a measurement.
{"formula": "Pd2Pt", "space_group": "P-3m1", "property": "magnetic ground state among collinear orders", "method": {"name": "r²SCAN", "program": "dft", "known_error": "On metals with no moment on V to Ni or in an f shell in our tests, it told rightly whether a magnet has a net moment or is an antiferromagnet in 4 of 7, gave moments to 7 of 18 that have no magnetic order, and made weak magnets' moments several times too large. Its competing phases and elements may have used any of our builds. Put on one zero, their energies agreed within 0.13 meV per atom in nine of ten, but about one magnetic run in fifty ended in another state."}, "notes": ["The moments are spins alone, and a site's is that within a sphere whose radius is about 0.4 of its atom's shortest bond.", "The values with spin–orbit coupling rest on a further run, with no atom moved and the spins started along c. All the others leave it out."], "caution": "Some of these results are doubtful; see the notes after them.", "structure": {"cell": {"a": 2.765, "c": 6.821}, "sites": [["Pd", "2d", "1/3", "2/3", 0.335], ["Pt", "1a", 0, 0, 0]], "relaxed_in": "r²SCAN", "starting_structure": "a calculated one from the Alexandria database"}, "values": {"magnetic_order": "ferromagnetic", "kind_of_order_is_decided_in_this_method": true, "net_moment_μB_per_formula_unit": 1.2, "magnetisation_T": 0.31, "site_moments_μB": {"Pd": 0.43, "Pt": 0.38}, "spin_polarisation_at_fermi_level_percent": -47, "with_spin_orbit": {"sizes_of_spin_moments_μB": {"Pd": 0.25, "Pt": 0.2}, "net_spin_moment_μB_per_formula_unit": 0.67}, "without_it_on_the_same_k_points": {"sizes_of_spin_moments_μB": {"Pd": 0.41, "Pt": 0.35}, "net_spin_moment_μB_per_formula_unit": 1.12}, "list_of_orders": [{"order": "parallel spins", "energy_meV_per_magnetic_atom": 0}, {"order": "no moments", "energy_meV_per_magnetic_atom": 2.7}]}, "ground_state": {"method": "r²SCAN", "program": "dft", "energy_above_hull_meV_per_atom": 9}, "notes_on_the_results": {"notes": ["By their coarse meshes of k-points, the list's energies can be several meV off.", "The polarisation is averaged over about 0.1 eV, and is negative since it favours the minority spin.", "DFT often gives a metal weak moments that the real one lacks, so this one's may not be real.", "This is the lowest state found from 11 collinear starts. The list's distances and energies, per Pd or Pt atom, are from rougher runs with fewer k-points, on the structure relaxed from parallel spins. With the two compared states relaxed and with the full k-points, the best other state lies 5.1 meV per Pd or Pt atom higher."]}}